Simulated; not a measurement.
{"formula": "Cu2MoO4(SeO3)", "space_group": "P2_1/c", "property": "altermagnetism and spin splitting", "method": {"name": "r²SCAN+U+rVV10 (U = 3 eV on Cu and 2.7 eV on Mo)", "program": "dft", "known_error": "Its classing of a given order agreed with a second analysis for all 137 antiferromagnets in our tests, so it is as sure as the calculated order and structure."}, "notes": ["The remaining notes are on the crystal's structure and ground state.", "In our tests on ten oxides and oxychlorides of divalent Cu, the gap in r²SCAN with a U missed measured ones by 0.4 eV on average, and was from 1.0 too narrow to 0.4 too wide.", "r²SCAN+U+rVV10 can choose the wrong magnetic order, or give one to a crystal that really has none."], "caution": "Some of these results are doubtful; see the notes after them.", "structure": {"cell": {"a": 8.065, "b": 8.985, "c": 8.376, "beta": 104.94}, "sites": [["Cu", "4e", 0.1844, 0.0076, 0.4725], ["Cu", "4e", 0.1869, 0.0069, 0.119], ["Mo", "4e", 0.3814, 0.7084, 0.3438], ["Se", "4e", 0.1827, 0.1729, 0.795], ["O", "4e", 0.0635, 0.1144, 0.6067], ["O", "4e", 0.0637, 0.1086, 0.9215], ["O", "4e", 0.113, 0.143, 0.279], ["O", "4e", 0.284, 0.6057, 0.8211], ["O", "4e", 0.3211, 0.6025, 0.1616], ["O", "4e", 0.3301, 0.6082, 0.5051], ["O", "4e", 0.3974, 0.2304, 0.1063]], "relaxed_in": "r²SCAN+U+rVV10 (U = 3 eV on Cu and 2.7 eV on Mo)", "starting_structure": "a measured one from the Crystallography Open Database"}, "values": {"is_altermagnet": false, "largest_spin_moment_within_a_sphere_μB": 0.73, "best_other_order_less_best_altermagnet_meV_per_magnetic_atom": -0.2}, "ground_state": {"method": "r²SCAN+U+rVV10", "program": "dft", "energy_above_hull_meV_per_atom": 19, "magnetic_order": "antiferromagnetic"}, "notes_on_the_results": {"notes": ["In the calculated order, spins are parallel out to 2.97 Å, and opposed in all of the Cu1–Cu1 pairs at 3.13 Å and in all of the Cu2–Cu2 pairs at 3.16 Å. An element's sites are numbered as they come in the structure. The real crystal's pattern can be another.", "It isn't an altermagnet, since an inversion takes one spin's atoms to the other's, which makes the two spins' bands the same at every k-point. Of the orders that were searched, the best altermagnet lies within 0.5 meV per Cu of it, which is too close to rank. That compares the best order of each sort on the structure and k-points of the search's rougher runs, and so leaves out what each gains by relaxing."]}}